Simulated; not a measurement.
{"formula": "NaTlOsBr6", "space_group": "P-31c", "property": "magnetic ground state among collinear orders", "method": {"name": "r²SCAN+rVV10", "program": "dft", "known_error": "On insulators without a U in our tests, it told rightly whether a magnet has a net moment or is an antiferromagnet in 124 of 135, missed measured ordered moments by 0.4 μB on average, and gave an order to 9 of 22 that really have none. Its competing phases and elements may have used any of our builds. Put on one zero, their energies agreed within 0.13 meV per atom in nine of ten, but about one magnetic run in fifty ended in another state."}, "notes": ["The moments are spins alone, and a site's is that within a sphere whose radius is about 0.4 of its atom's shortest bond. That holds only a third to three quarters of a 4d or 5d ion's spin.", "The values with spin–orbit coupling rest on a further run, with no atom moved and the spins started along c. All the others leave it out.", "Without a U, the gap in r²SCAN+rVV10 of a compound with moments on an open d shell can be several times too narrow.", "With spin–orbit coupling a gap in r²SCAN+rVV10 is usually too narrow, so it needn't be nearer the real one than the gap without.", "The magnetic orders were compared without spin–orbit coupling, which is strong on Os, and can change which is lowest."], "caution": "Some of these results are doubtful; see the notes after them.", "structure": {"cell": {"a": 7.168, "c": 12.789}, "sites": [["Na", "2c", "1/3", "2/3", 0.25], ["Tl", "2b", 0, 0, 0], ["Os", "2d", "2/3", "1/3", 0.25], ["Br", "12i", 0.043, 0.3949, 0.6352]], "relaxed_in": "r²SCAN+rVV10", "starting_structure": "a calculated one from the Alexandria database"}, "values": {"magnetic_order": "antiferromagnetic", "kind_of_order_is_decided_in_this_method": true, "net_moment_μB_per_formula_unit": 0.0, "site_moments_μB": {"Os": [1.22, -1.22], "Br": [0.04, -0.04]}, "with_spin_orbit": {"sizes_of_spin_moments_μB": {"Os": 1.1}}, "without_it_on_the_same_k_points": {"sizes_of_spin_moments_μB": {"Os": 1.22}}, "list_of_orders": [{"order": "the ground state's order (spins opposed in none of the Os–Os pairs at 7.18 Å and all at 7.64 Å)", "energy_meV_per_magnetic_atom": -12.1}, {"order": "spins opposed in none of the Os–Os pairs at 7.18 Å and half at 7.64 Å", "energy_meV_per_magnetic_atom": -6.5}, {"order": "spins opposed in 2/3 of the Os–Os pairs at 7.18 Å and 1/3 at 7.64 Å", "energy_meV_per_magnetic_atom": -6.0}, {"order": "spins opposed in 2/3 of the Os–Os pairs at 7.18 Å and half at 7.64 Å", "energy_meV_per_magnetic_atom": -4.6}, {"order": "parallel spins", "energy_meV_per_magnetic_atom": 0}]}, "ground_state": {"method": "r²SCAN+rVV10", "program": "dft", "energy_above_hull_meV_per_atom": 75}, "notes_on_the_results": {"notes": ["By their coarse meshes of k-points, the list's energies can be several meV off.", "Spins are parallel out to 7.17 Å, and opposed in all of the Os–Os pairs at 7.62 Å and in all at 10.46 Å. The spins form alternating (001) layers, 6.4 Å apart. With its spins parallel, the net moment is 2.00 μB per formula unit, which counts the spin outside the spheres too.", "This is the lowest state found from seven collinear starts. The list's distances and energies, per Os, are from rougher runs with fewer k-points, on the structure relaxed from parallel spins. With the two compared states relaxed and with the full k-points, this state lies 12.4 meV per Os below parallel spins. The list leaves out further states, from −2.3 up."]}}